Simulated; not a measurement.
{"formula": "MgH2", "space_group": "Pnma", "property": "effective masses", "method": {"name": "r²SCAN without spin–orbit coupling or phonons, as the bare bands' conductivity masses, averaged over each edge's carriers at 300 K", "program": "The DFT code and BoltzTraP2 26.3.1", "known_error": "In our tests against HSE06 with spin–orbit coupling, r²SCAN's mean masses were 8% off for the electrons of 12 semiconductors and 13% off for the holes of nine, which were mostly too light."}, "notes": ["A carrier's mass is the harmonic mean over directions.", "The distance to the next band is the least at one k-point, among the states within 0.1 eV of the edge.", "Coordinates of k are in the reciprocal axes of the conventional cell.", "The remaining notes are on the crystal's structure and ground state.", "The gap in r²SCAN is typically 20 to 30% too narrow, by our tests."], "caution": "The crystal's structure or ground state is in some doubt; see the notes after the results.", "structure": {"cell": {"a": 5.241, "b": 3.117, "c": 5.987}, "sites": [["Mg", "4c", 0.2482, 0.25, 0.1012], ["H", "4c", 0.3615, 0.25, 0.4233], ["H", "4c", 0.4806, 0.25, 0.8358]], "relaxed_in": "r²SCAN", "starting_structure": "a calculated one from the Materials Project"}, "values": {"electron_mass_mₑ": 0.49, "electron_masses_by_direction_mₑ": {"along b": 0.33, "along c": 0.56, "along a": 0.75}, "electron_density_of_states_mass_mₑ": 1.4, "effective_density_of_conduction_states_at_300_K_per_cm3": 3.9e+19, "conduction_bottom_at": "near k = (0.48, 0.42, 0)", "distance_to_the_next_conduction_band_eV": 0.0, "hole_mass_mₑ": 0.59, "hole_masses_by_direction_mₑ": {"along a": 0.33, "along b": 0.72, "along c": 1.5}, "hole_density_of_states_mass_mₑ": 1.1, "effective_density_of_valence_states_at_300_K_per_cm3": 3e+19, "valence_top_at": "near k = (0.38, 0, 0)", "distance_to_the_next_valence_band_eV": 0.36}, "ground_state": {"method": "r²SCAN", "program": "dft", "energy_above_hull_meV_per_atom": 95, "magnetic_order": "none"}, "notes_on_the_results": {"notes": ["The remaining notes are on the crystal's structure and ground state.", "The crystal lies 95 meV per atom above another structure of this formula, a measured one (COD 4124639) in space group P4_2/mnm."]}, "run_times": {"this_property": ["r²SCAN single point with band energies, 2 runs (12 atoms, 90 k-points): 7 s (bands at 1 k-point) and 10 s (bands at 105 k-points) on 4 vCPUs (Intel Xeon).", "r²SCAN single point with band energies, 4 runs (12 atoms, 90 k-points): from 4 s (bands at 320 k-points) to 6 s (bands at 241 k-points) on 16 vCPUs (Intel Xeon), summing to 20 s.", "BoltzTraP2, band interpolation and Boltzmann transport (12 atoms, 6 bands, 580 irreducible k-points): 8 s on 4 vCPUs (AMD EPYC).", "Together these used 7.0 vCPU-minutes."]}}